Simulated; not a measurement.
{"formula": "Ca2Zn2Ga", "space_group": "C2/c", "property": "electric field gradients and quadrupole couplings", "method": {"name": "r²SCAN", "program": "dft", "known_error": "In our tests on 74 crystals, 83 quadrupole couplings of various elements lay typically 10% from the measured ones, and within 25% four times in five, though small ones can be far off."}, "notes": ["The gradients are for atoms at rest. Vzz is the tensor's principal value of largest size. A coupling is the size of eQVzz/h, for the isotope's tabulated quadrupole moment Q (Stone, IAEA, INDC(NDS)-0833, 2021)."], "caution": "Some of these results are doubtful; see the notes after them.", "structure": {"cell": {"a": 9.676, "b": 5.836, "c": 8.059, "beta": 102.11}, "sites": [["Ca", "8f", 0.1493, 0.1339, 0.15], ["Zn", "8f", 0.1362, 0.3627, 0.5013], ["Ga", "4e", 0, 0.628, 0.25]], "relaxed_in": "r²SCAN", "starting_structure": "a calculated one from the Alexandria database"}, "values": {"sites": {"Ca": {"Vzz_1e21_V_per_m2": 1.83, "asymmetry": 0.63, "isotope": "43Ca", "quadrupole_coupling_size_MHz": 1.81, "highest_NQR_line_MHz": 0.371}, "Zn": {"Vzz_1e21_V_per_m2": 2.61, "asymmetry": 0.58, "isotope": "67Zn", "quadrupole_coupling_size_MHz": 7.7, "highest_NQR_line_MHz": 2.18}, "Ga": {"Vzz_1e21_V_per_m2": -2.18, "asymmetry": 0.44, "Vzz_axis": "towards a neighbouring Zn", "isotope": "69Ga", "quadrupole_coupling_size_MHz": 8.99, "highest_NQR_line_MHz": 4.64}}}, "ground_state": {"method": "r²SCAN", "program": "dft", "energy_above_hull_meV_per_atom": 29, "magnetic_order": "none"}, "notes_on_the_results": {"notes": ["By Löwdin's projections, Ga's p orbital along the axis of Vzz holds 1.11 electrons, and the two across it 1.09 each on average. These counts move charge from anions to cations, so they compare only between sites with like neighbours, and to about 0.03 electron. In our tests an imbalance of under 0.2 electron followed the gradient poorly.", "At Ca and Zn, a coarser mesh of k-points may change the gradient by up to a quarter, or by 0.04 × 10²¹ V/m² where it is small.", "The remaining notes are on the crystal's structure and ground state.", "Another structure of this formula, one from Alexandria in space group C2/m, lies 6 meV per atom below the crystal."]}, "run_times": {"this_property": ["r²SCAN single point with electric field gradients, 2 runs (10 atoms): 17 s (847 k-points) and 38 s (1,890 k-points) on 16 vCPUs (AMD EPYC).", "r²SCAN single point (10 atoms, 405 k-points): 13 s on 16 vCPUs (AMD EPYC).", "Together these used 18 vCPU-minutes."]}}